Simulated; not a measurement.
{"formula": "Rb3YSc2Te6", "space_group": "C2/m", "property": "spin–orbit splittings at the band edges", "method": {"name": "r²SCAN with spin–orbit coupling", "program": "dft", "known_error": "In our tests on 11 semiconductors with no atom heavier than tellurium, r²SCAN's split-off energies were typically 5% under the measured ones (in Carrier and Wei, arXiv:cond-mat/0403409), while its gaps are usually too narrow, and its spin splittings have had only one test against measurement (Sakano et al., arXiv:1205.3005)."}, "notes": ["The bands, and so the gap, were made self-consistent with spin–orbit coupling, with no atom moved.", "The crystal has an inversion, which with time reversal keeps every level twofold, so no band's spins are split.", "Coordinates of k are in the reciprocal axes of the conventional cell.", "The remaining notes are on the crystal's structure and ground state.", "The gap in r²SCAN+rVV10 is typically 20 to 30% too narrow, by our tests.", "With spin–orbit coupling a gap in r²SCAN+rVV10 is usually too narrow, so it needn't be nearer the real one than the gap without."], "caution": "Some of these results are doubtful; see the notes after them.", "values": {"r²SCAN_gap_without_the_coupling_eV": 1.3, "r²SCAN_gap_with_the_coupling_eV": 1.01, "valence_top_at": "Γ", "conduction_bottom_at": "zone-boundary point k = (0, 1, 0)", "valence_spin_splitting_meV": 0, "valence_spin_splitting_coefficient_α_eV_Å": 0, "conduction_spin_splitting_meV": 0, "conduction_spin_splitting_coefficient_α_eV_Å": 0}, "structure": {"cell": {"a": 7.563, "b": 13.097, "c": 8.775, "beta": 106.71}, "sites": [["Rb", "2a", 0, 0, 0], ["Rb", "4g", 0, 0.3374, 0], ["Y", "2d", 0, 0.5, 0.5], ["Sc", "4h", 0, 0.1672, 0.5], ["Te", "4i", 0.2196, 0, 0.6937], ["Te", "8j", 0.2376, 0.3276, 0.6955]], "relaxed_in": "r²SCAN+rVV10", "starting_structure": "a calculated one from the Alexandria database"}, "ground_state": {"method": "r²SCAN+rVV10", "program": "dft", "energy_above_hull_meV_per_atom": 5, "magnetic_order": "none"}, "notes_on_the_results": {"notes": ["Without the coupling, the valence edge at Γ has three levels within 488 meV. With it, the second pair of levels there lies 282 meV lower than the first, and the third 1.11 eV lower. The closest fit to one threefold level has a split-off energy of 871 meV. That doesn't count as a value, since levels so far apart may be unrelated, and fit by chance.", "Without the coupling, the conduction edge isn't a threefold level that lies clear of the other bands, so it gets no split-off energy."]}, "run_times": {"this_property": ["r²SCAN single point, 2 runs (12 atoms): 10 s (3×3×3 k-mesh) and 22 s (100 k-points) on 4 vCPUs (Intel Xeon).", "r²SCAN single point with band energies (12 atoms, 3×3×3 k-mesh, bands at 73 k-points): 14 s on 16 vCPUs (Intel Xeon).", "r²SCAN single point with band energies, 2 runs (12 atoms, 3×3×3 k-mesh): 13 s (bands at 15 k-points) and 19 s (bands at 33 k-points) on 4 vCPUs (Intel Xeon).", "r²SCAN+SOC single point with band energies (12 atoms, 3×3×3 k-mesh, with a search for the band edges over many further k-points): 13 s on 16 vCPUs (Intel Xeon).", "Together these used 11 vCPU-minutes."]}}